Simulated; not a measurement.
{"fragment": "cyclo[C(CH3)(SiH)CHCHCHCH]", "formula": "SiC6H8", "face": "HfSi(210)", "about": "Part of a network of reactions for the thermal atomic layer deposition of HfSi on itself. The slab was cut from the crystal at rev-vdW-DF2's lattice (a = 6.878, b = 3.778, c = 5.234 Å), and is 6.0 Å thick, with its lowest 42% of atoms held and Si outermost. In rev-vdW-DF2 it had the lowest surface energy of 39 endings of 9 low-index faces that aren't polar, each in its smallest cell, at chemical potentials midway between those of the film's equilibria with its two neighbouring solids. In rev-vdW-DF2's tests of this slab with Cl, CO and an adatom, a finer k-mesh than the energies' moved an energy of adsorption by up to 0.004 eV (0.2%), a wider cell (where the site was the same) by 0.009 eV (0.5%), and more held layers by 0.07 eV (4.1%), where the percentages are of those energies' mean size.", "method": "Plane-wave PAW DFT. rev-vdW-DF2 made the structures and vibrations, from starts that learned potentials proposed, and r²SCAN+rVV10, optB88-vdW and RPBE are single points on those structures. optB88-vdW is close kin to rev-vdW-DF2, so their agreement shows little, and RPBE has no dispersion, so it binds large fragments too weakly. A star marks what is adsorbed. Each fragment is alone in its cell on a clean face, where a film that grows is crowded and rough. Energies are electronic, with no zero-point energy unless they say so. The slab is Hf24Si24, with its lowest 20 atoms held, in a cell of 1.07 nm² by 25 Å, with a dipole correction. Its k-mesh is 2×2 shifted for structures and 3×3 for energies, which are extrapolated from a Gaussian smearing of 0.2 eV. Each energy had a search for lower electronic states. rev-vdW-DF2's also tested for a magnet, and the other methods have spin only where it found one. Free molecules and solids were relaxed in rev-vdW-DF2 too, in cells and meshes of their own, and each method has one cutoff for them and the slab. Atoms count as bonded within 1.22 times the sum of their covalent radii plus 0.1 Å, and hollows of different stacking aren't told apart. Wavenumbers are with the slab held still, so by the reduced mass the stretch of a bond to one of its atoms is too low, by up to about half where that atom is much the lighter.", "search": "The learned potential PET-MAD relaxed 112 starts, which were made by docking it at random sites. It then tried 96 changes to the lowest. Another learned potential relaxed 144 more starts. DFT relaxed 5 of the proposed structures.", "known_errors": ["Against 9 binding energies of H, O and small molecules on Ru, Rh and Ir, derived from measurements, the mean absolute error was 0.33 eV (29% of the mean size) in rev-vdW-DF2, 0.49 (43%) in r²SCAN+rVV10, 0.33 (29%) in optB88-vdW and 0.29 (25%) in RPBE. In rev-vdW-DF2, all of them were too strong. RPBE's error is mostly that of NH₃ and two alkanes, which it binds too weakly or not at all. In rev-vdW-DF2, 7 differences between them of over 0.2 eV (0.61 on average) were 25% off, and 100% had the right sign. So rev-vdW-DF2 missed our pass mark (0.2 eV and 25%, with differences under 50% off and 85% right in sign). Trends between faces are barely tested. No measured case had a halogen, a precursor or a large ligand, or was on Mo or a compound.", "A random 75 early fragments were searched again, about three times as hard and from another seed. In rev-vdW-DF2 that found a state over 0.1 eV lower (3% of a mean formation energy) in 6 of them, by at most 0.8 eV. The larger ones among them had had about 50 to 65 starts on PET-MAD, where later ones have 112."], "first_starts_that_became_something_else_on_PET-MAD": {"[CH3][C]12[CH][CH][CH][CH]1[SiH]2*": 24, "(MeCp)* + SiH*": 4, "cyclo[C(CH3)CH(SiH)CHCHCH]*": 3, "[CH]1[CH][CH][C]2([CH]1)[CH3][SiH]2*": 2, "others": 3}, "formation_energy_eV": {"reaction": "6 CH4(g) + SiH4(g) → cyclo[C(CH3)(SiH)CHCHCHCH]* + 10 H2(g)", "rev-vdW-DF2": 5.21, "r²SCAN+rVV10": 6.06, "optB88-vdW": 5.24, "RPBE": 7.26, "range": "2.05 eV, 34% of their mean size (0.85 eV without RPBE)", "signs": "agree"}, "in_rev-vdW-DF2": {"bonded": "Si to 2 Hf and 1 Si; H to 1 Hf; C to 1 Hf (×2)", "bonds_to_the_slab_Å": {"Si6–Si(s)": [2.33], "Si6–Hf(s)": [2.62, 2.89], "H7–Hf(s)": [2.17], "C12–Hf(s)": [2.8], "C14–Hf(s)": [2.87]}, "own_bonds_Å": {"C1–C5": 1.54, "C5–Si6": 1.98, "Si6–H7": 1.62, "C5–C8": 1.49, "C8–C10": 1.36, "C10–C12": 1.45, "C5–C14": 1.5, "C12–C14": 1.38}, "bader_charge_e": -0.49, "bader_charges_e": {"C1": 0.04, "C5": -0.5, "Si6": 0.84, "C8": -0.05, "C10": -0.04, "C12": -0.14, "C14": -0.15}, "work_function_eV": {"clean": 4.4, "with_it": 3.98}, "d_band_centre_of_the_bonded_atoms_when_clean_eV": 1.4, "largest_move_of_a_slab_atom_Å": 0.24, "wavenumbers_cm-1": "50 72 76 130 161 179 197 254 261 294 321 417 556 562 577 704 728 763 798 841 855 895 928 952 1000 1034 1038 1063 1141 1181 1263 1348 1365 1419 1439 1446 1479 1505 2931 2998 3010 3055 3097 3101 3120", "poses_and_their_eV_above_it_on_the_structures_mesh": [["Si to 2 Hf and 1 Si; H to 1 Hf; C to 1 Hf (×2)", 0.0], ["Si to 2 Hf and 1 Si; H to 1 Hf; C to 1 Hf", 0.0], ["Si to 2 Hf and 2 Si; H to 1 Hf; C to 1 Hf", 0.41], ["Si to 2 Hf and 2 Si; H to 1 Hf; C to 1 Hf and 1 Si; C to 1 Hf (×3)", 0.44]], "structure_Å": "C1 0.00 0.00 4.17; H2 0.09 -1.07 3.93; H3 -0.69 0.11 5.02; H4 0.99 0.37 4.47; C5 -0.53 0.79 2.96; Si6 0.67 0.45 1.42; H7 2.00 1.33 1.72; C8 -0.67 2.26 3.13; H9 0.14 2.90 3.46; C10 -1.93 2.66 2.76; H11 -2.30 3.68 2.73; C12 -2.69 1.48 2.37; H13 -3.76 1.48 2.15; C14 -1.88 0.37 2.47; H15 -2.20 -0.67 2.40; Hf(s) 0.44 -0.81 -0.87; Hf(s) 2.54 1.78 -0.33; Si(s) -0.26 1.87 -0.19; Hf(s) -2.59 0.63 -0.29"}, "run_times": ["a search for a fragment's poses with the learned potential PET-MAD (63 atoms): 715 s on 16 vCPUs (Intel Xeon).", "relaxations with a learned potential, and not DFT (63 atoms): 18 s on one shared H100.", "rev-vdW-DF2 relaxation of a slab, 6 runs (48 to 63 atoms): 69 to 255 s each on 16 vCPUs (AMD EPYC, Intel Xeon).", "rev-vdW-DF2 single point on a slab, with a search for lower electronic states, 4 runs (48 to 63 atoms): 46 to 667 s each on 16 vCPUs (AMD EPYC, Intel Xeon).", "r²SCAN+rVV10 single point on a slab, with a search for lower electronic states, 2 runs (48 to 63 atoms): 94 to 234 s each on 16 vCPUs (AMD EPYC, Intel Xeon).", "optB88-vdW single point on a slab, with a search for lower electronic states, 2 runs (48 to 63 atoms): 55 to 70 s each on 16 vCPUs (Intel Xeon).", "RPBE single point on a slab, with a search for lower electronic states, 2 runs (48 to 63 atoms): 33 to 36 s each on 16 vCPUs (AMD EPYC).", "rev-vdW-DF2 force constants of an adsorbate by finite differences in the DFT code, 3 runs (63 atoms): 438 to 789 s each on 16 vCPUs (AMD EPYC, Intel Xeon)."]}